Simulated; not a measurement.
{"formula": "YbPO4", "space_group": "I4_1/amd", "property": "relaxed structure and formation energy", "method": {"name": "r²SCAN", "program": "dft", "known_error": "On oxides and halides in our tests, it missed measured formation enthalpies by 0.07 eV per atom and volumes by 1% on average."}, "notes": ["A learned potential took the relaxation's first steps, and DFT finished it. No distortion of lower symmetry was looked for, except any that an order of spins or orbitals brings, so the crystal may be unstable against one.", "The hull is built from a list of measured and predicted phases of these elements, in the same method. Most of those were relaxed by a learned potential and then loosely by DFT, which in a few left the potential's cell as it was.", "The formation energy is relative to fcc Yb, black P (measured enthalpies usually start from red P or else from white P, which lies higher) and O₂ molecules.", "r²SCAN binds trivalent Yb too weakly, by about 0.6 eV for each Yb atom beyond its usual error, and divalent YbCl₂ by 0.4, in our tests against measurement. It also puts Yb's filled 4f levels too high, which narrows the gap of a compound of divalent Yb or closes it.", "Beside the open 4f shell of trivalent Ce, Eu or Yb, the gap in r²SCAN usually opens at the 4f levels, and was 4 to 8 times too narrow in our tests on five oxides.", "r²SCAN can choose the wrong magnetic order, or give one to a crystal that really has none."], "caution": "Some of these results are doubtful; see the notes after them.", "structure": {"origin_choice": 2, "cell": {"a": 6.826, "c": 5.966}, "sites": [["Yb", "4a", 0, 0.75, 0.125], ["P", "4b", 0, 0.25, 0.375], ["O", "16h", 0, 0.0741, 0.2134]], "relaxed_in": "r²SCAN", "before_relaxation": {"source": "a measured one from the Crystallography Open Database", "space_group": "I4_1/amd", "origin_choice": 2, "cell": {"a": 6.809, "c": 5.964}, "sites": [["Yb", "4a", 0, 0.75, 0.125], ["P", "4b", 0, 0.25, 0.375], ["O", "16h", 0, 0.074, 0.215]]}}, "values": {"formation_energy_eV_per_atom": -3.082, "energy_above_hull_meV_per_atom": 0, "cohesive_energy_eV_per_atom": 5.88, "band_gap_eV": 0.87, "density_g_per_cm3": 6.4, "volume_Å3_per_atom": 11.58, "magnetic_order": "ferromagnetic", "kind_of_order_is_decided_in_this_method": false, "net_moment_μB_per_formula_unit": 1.0, "dimensions_of_bonding": 3, "is_polar": false, "nearest_neighbours_Å": {"P–O": 1.54, "Yb–O": 2.27}, "neighbours": {"Yb": "8 O (4 at 2.27 and 4 at 2.35 Å) [distorted YbO₈ triangular dodecahedron]", "P": "4 O at 1.54 Å", "O": "1 P at 1.54 Å and 2 Yb at 2.27 and 2.35 Å"}, "shortest_distances_of_other_pairs_Å": {"Yb–Yb": 3.72}, "lowest_mixture_of_other_formulas": [{"formula": "Yb2P4O13", "space_group": "C222_1", "share_of_atoms": 0.792, "formation_energy_eV_per_atom": -2.77, "structure_is_from": "the Materials Project"}, {"formula": "Yb2O3", "space_group": "Ia-3", "share_of_atoms": 0.208, "formation_energy_eV_per_atom": -3.469, "structure_is_from": "the Materials Project"}], "energy_above_that_mixture_meV_per_atom": -167}, "measured": ["Measured at an unlisted temperature: a = 6.809 Å and c = 5.964 Å (Ni et al., American Mineralogist 80, 21, 1995; COD 9001660). The relaxed volume is 0.5% larger. In the measured cell, the relaxed fractional coordinates put every atom within 0.01 Å of its measured place.", "The measured bulk modulus is 150 GPa (quoted by Lacomba-Perales et al., arXiv:0911.5669, 2009).", "The measured thermal conductivity of the lattice is 11.71 W/(m K), at 293 K (quoted by Chong et al., RSC Advances, 2024).", "Measured: formation enthalpy -1937 kJ/mol, or -3.346 eV/atom (powder, 298 K, oxide-melt drop solution calorimetry).", "Measured: formation enthalpy -1937 kJ/mol (powder, 298 K, oxide-melt drop solution calorimetry).", "Measured: volume 11.52 Å³/atom (diffraction)."], "notes_on_the_results": {"notes": ["Through its 8 O, Yb shares edges with 4 Yb and 2 P, and corners with 4 P. Through its 4 O, P shares edges with 2 Yb, and corners with 4 Yb.", "Learned potentials relaxed some other structures of this formula and put them higher, and DFT didn't calculate them. The nearest are in space groups P6_422 and I4_1/a, and are estimated to lie about 60 and 70 meV per atom higher.", "The relaxed crystal is itself among the listed phases, one from the Materials Project, and the Materials Project or the COD lists a sample in its space group.", "The magnetic order is undecided, since the lowest states are too close to rank with confidence.", "The gap depends on the order: in r²SCAN and on the same k-points, another state, with opposed spins and no net moment, has a gap that is 0.07 eV wider.", "Whether the band gap is direct is left open, since the calculated cell, of 48 atoms, is nearly 4 copies of a smaller one, whose bands it folds together.", "A further run with spin–orbit coupling isn't counted, since we couldn't show that it has the same state of the electrons.", "The bands are those of the cell of 48 atoms that gives the energy. It is made of copies or near copies of a smaller one, of 12 atoms, but a fresh run in that ended 3.5 meV per atom higher, with a gap of 0.78 eV on its own k-mesh. Such a difference can come from another state of the electrons, from a slight distortion that is lost, or from the k-mesh.", "A further start on the same structure and k-points, with the DFT code's light search for a lower state, ended at the same energy. That search tries few states, and is no full test of this one's stability, so there may be a lower one, with other bands."]}, "run_times": {"relaxation_and_ground_state": ["r²SCAN single point, 13 runs (12 atoms): from 7 s (192 k-points, light settings) to 70 s (5×5×5 k-mesh, spin-polarised, light settings) on 4 vCPUs (AMD EPYC), summing to 6.7 min.", "r²SCAN single point, 10 runs (spin-polarised): from 10 s (24 atoms, 96 k-points, light settings) to 6.4 min (48 atoms, 4×4×4 k-mesh) on 16 vCPUs (AMD EPYC), summing to 22 min.", "r²SCAN relaxation, 7 runs (spin-polarised): from 56 s (12 atoms, 5×5×5 k-mesh, 12 steps) to 20 min (48 atoms, 4×4×4 k-mesh, 5 steps) on 16 vCPUs, summing to 60 min.", "r²SCAN relaxation, 4 runs (spin-polarised): from 5.3 min (48 atoms, 45 k-points, 7 steps) to 16 min (48 atoms, 45 k-points, 5 steps) on 32 vCPUs (AMD EPYC), summing to 44 min.", "r²SCAN relaxation, with its SCF unconverged, 4 runs (spin-polarised): from 1.9 min (24 atoms, 75 k-points) to 8.8 min (48 atoms, 4×4×4 k-mesh) on 16 vCPUs (AMD EPYC), summing to 20 min.", "r²SCAN single point with band energies, with its SCF unconverged, 4 runs (48 atoms, 4×4×4 k-mesh, spin-polarised): from 18 min (bands at 79 k-points) to 39 min (bands at 17 k-points) on 16 vCPUs (Intel Xeon), summing to 1.7 h.", "r²SCAN single point with band energies, 2 runs (48 atoms, 4×4×4 k-mesh, spin-polarised): 19 min (bands at 79 k-points) and 30 min (bands at 17 k-points) on 32 vCPUs (Intel Xeon).", "r²SCAN single point with band energies (12 atoms, 96 k-points, bands at 19 k-points, spin-polarised): 26 s on 4 vCPUs (AMD EPYC).", "r²SCAN+SOC single point with band energies, 2 runs (12 atoms, 96 k-points): 64 s (bands at 19 k-points) and 2.1 min (with a search for the band edges over many further k-points) on 16 vCPUs (AMD EPYC).", "r²SCAN single point with a light search for a lower state (48 atoms, 4×4×4 k-mesh, spin-polarised): 33 min on 32 vCPUs (Intel Xeon).", "Together these used 124 vCPU-hours."]}}